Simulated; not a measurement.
{"formula": "SrZr0.625Sn0.375O3", "space_group": "Pnma", "property": "random alloy", "of": {"alloy": "SrZr1-xSnxO3", "x": 0.375}, "method": {"name": "r²SCAN on a special quasirandom cell of 120 atoms, at 0 K and without the entropy of mixing; the gap is HSE06's without spin–orbit coupling, self-consistent on one k-point, plus what a dense mesh adds in the end members, and with degenerate band edges averaged", "program": "The DFT code, and icet 4.0 for the arrangement", "known_error": "In our tests on seven alloys with a gap and no moments, whose interaction parameters were between 0 and 0.25 eV, those lay 0.03 eV from measured or fitted values on average, usually above."}, "notes": ["The distances are means over each shared site's 6 nearest atoms."], "values": {"band_gap_eV": null, "end_members_gaps_in_this_structure_eV": {"SrZrO3": 5.31, "SrSnO3": 3.53}, "mixing_energy_meV_per_atom": -7.3, "interaction_parameter_eV_per_shared_site": -0.155, "formation_energy_eV_per_atom": -3.183, "density_g_per_cm3": 5.77, "volume_Å3_per_atom": 13.66, "volume_above_vegards_law_percent": 0.0, "mean_nearest_neighbour_distances_Å": {"Zr–O": 2.09, "Sn–O": 2.07}}, "structure": {"cell": {"a": 5.799, "b": 8.164, "c": 5.769}, "sites": [["Sr", "4c", 0.0279, 0.25, 0.4939], [{"Zr": 0.625, "Sn": 0.375}, "4a", 0, 0, 0], ["O", "4c", 0.4843, 0.25, 0.5701], ["O", "8d", 0.2169, 0.5369, 0.7167]], "relaxed_in": "r²SCAN", "starting_structure": "one between the relaxed SrZrO3 and SrSnO3, both begun in the structure of SrZrO3, which is a measured one from the Crystallography Open Database"}, "ground_state": {"method": "r²SCAN", "program": "dft", "energy_above_hull_meV_per_atom": 4}, "notes_on_the_results": {"notes": ["Its gap in HSE06 has no value. Taken as they stand, this cell's levels give 5.34 eV, but that is 0.7 eV above the line between the end members' gaps, and so small a cell probably lacks the clusters that would narrow it. The rise could instead come from a band edge that is a different state in each end member.", "Among measured and predicted phases the hull is of Sr2ZrSnO6 (P2_1/c) and SrZrO3 (Pnma), and lies 11 meV per atom below the end members in this structure, from which the mixing energy is taken.", "The structure is the supercell's average, in SrZrO3's symmetry, and the atoms lie up to 0.05 Å from its sites. A learned potential took the relaxation's first steps, and DFT finished it.", "The formation energy is relative to fcc Sr (ferromagnetic in r²SCAN, unlike the real metal; the moments lower that metal by about 8 meV per Sr atom), ω-Zr (lower in r²SCAN than its usual form), grey Sn and O₂ molecules."]}, "run_times": {"this_property": ["r²SCAN single point, 2 runs (20 atoms): 14 s (150 k-points) and 18 s (36 k-points, spin-polarised) on 4 vCPUs.", "r²SCAN relaxation (20 atoms, 36 k-points, 4 steps): 3 s on one H100 GPU.", "r²SCAN single point with band energies, 6 runs: from 15 s (20 atoms, 36 k-points, bands at 7 k-points) to 2.8 min (120 atoms, 1 k-point, bands at 4 k-points) on 4 vCPUs, summing to 4.3 min.", "The learned potential PET-MAD, first guess at the structure, which DFT may not use (20 atoms): 13 s on 4 vCPUs (AMD EPYC).", "r²SCAN single point, 4 runs (20 atoms): from 21 s (48 k-points) to 30 s (150 k-points) on 4 vCPUs (Intel Xeon), summing to 96 s.", "r²SCAN relaxation (20 atoms, 36 k-points, 4 steps): 20 s on 4 vCPUs (Intel Xeon).", "r²SCAN relaxation (120 atoms, 2×2×2 k-mesh, 5 steps): 54 s on 16 vCPUs (AMD EPYC).", "r²SCAN single point with band energies (20 atoms, 36 k-points, bands at 72 k-points): 12 s on 16 vCPUs (Intel Xeon).", "r²SCAN single point with band energies (20 atoms, 36 k-points, bands at 18 k-points): 19 s on 4 vCPUs (Intel Xeon).", "The learned potential PET-MAD, relaxations of the shaken end members, with the choice of their supercell (120 atoms): 60 s on 4 vCPUs (AMD EPYC).", "HSE06 single point with band energies, 4 runs (20 atoms, bands at 3 k-points): from 21 s (24 k-points) to 1.7 min (32 k-points) on 16 vCPUs (Intel Xeon), summing to 4.1 min.", "icet and the learned potential PET-MAD, search for a special quasirandom structure, and its relaxation to start DFT from (120 atoms): 56 s on 4 vCPUs (AMD EPYC).", "r²SCAN+SOC single point with band energies, 2 runs (20 atoms, 6 k-points, bands at 3 k-points): 48 to 52 s each on 4 vCPUs (Intel Xeon).", "HSE06 single point with unfolded bands, 2 runs (120 atoms, 1 k-point): 24 min (bands at 1 k-point) and 33 min (bands at 2 k-points) on 16 vCPUs (Intel Xeon).", "Together these used 17 vCPU-hours and 3 s of an H100.", "Its runs, timed or not, include those on its pure end members."]}}